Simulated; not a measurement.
{"formula": "Zr2Nb4C3P3", "space_group": "C2/c", "property": "Bader charges", "method": {"name": "r²SCAN, with Bader's analysis of the density", "program": "our DFT code", "known_error": "In our tests on over 100 crystals, our DFT code's and VASP's mean charges of an element differed by 0.01 e in the median, and by about 0.3 e at most, in perchlorates, where our DFT code's match a calculation with all the electrons."}, "notes": ["A Bader charge is not an oxidation state: in a salt it's usually smaller, and in an alloy it also counts how the atoms share the space.", "Our own script averages the atoms' charges, and gives any maximum of the density on a bond between two like atoms of a non-metal or metalloid to those atoms.", "Electrons between the atoms, as in an electride, count as an atom's unless the density has a maximum there."], "values": {"mean_charges_e": {"Zr": 1.8, "Nb": 1.56, "C": -1.93, "P": -1.35}, "mean_basin_volumes_Å3": {"Zr": 11.9, "Nb": 12.5, "C": 12.8, "P": 19.7}}, "structure": {"cell": {"a": 10.036, "b": 5.799, "c": 12.241, "beta": 105.84}, "sites": [["Zr", "8f", 0.0474, 0.0824, 0.8943], ["Nb", "8f", 0.1163, 0.4156, 0.0986], ["Nb", "8f", 0.2178, 0.4173, 0.4014], ["C", "4c", 0.25, 0.25, 0], ["C", "8f", 0.0843, 0.2532, 0.5], ["P", "4e", 0, 0.5713, 0.25], ["P", "8f", 0.1729, 0.0898, 0.2502]], "relaxed_in": "r²SCAN", "starting_structure": "a calculated one from the Open Quantum Materials Database"}, "ground_state": {"method": "r²SCAN", "program": "our DFT code", "energy_above_hull_meV_per_atom": 16, "magnetic_order": "none"}, "run_times": {"this_property": ["Our DFT code, r²SCAN single point with Bader charges (24 atoms, 288 k-points): 30 s on 16 vCPUs (AMD EPYC)."]}}